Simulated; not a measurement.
{"film": "amorphous Ga–Zn oxide (Ga:Zn = 1:2)", "defect": "one added H", "series": "Added H atoms in amorphous Ga–Zn oxide (Ga:Zn = 1:2), from site to site", "method": "Plane-wave PAW DFT in our DFT code, at the one k-point (¼, ¼, ¼) and at the film's own fixed lattice. r²SCAN found the structures, with the middle of a smooth cutoff at 330 eV in the searches and then at 540 eV. HSE06, DD-PBE0 and HISS are single points at those structures, at 510 eV. DD-PBE0 has 1/ε∞ = 0.302 of exact exchange, by the film's calculated ε∞, and HISS is a double range-separated hybrid. An even number of electrons was relaxed without spin, and then tested for a lower magnetic state in r²SCAN, but in the hybrids only at saddles with a narrow gap. \"HSE06, relaxed\" is no single point, but has each structure converged again in HSE06. At each charge DFT relaxed starting structures about the site, and for a full shell that stayed there a learned potential proposed more. The lowest form at the site was taken, which needn't be the lowest in the cell. Where hops were searched, it then settled, step by step, into any lower minimum that it reaches with its electrons kept, either over less than 0.2 eV or, if that minimum is no hop away, by a way no higher than its lowest hop. Values are for the settled form unless they say otherwise. H was searched throughout one sphere, of radius 3.5 Å about an O, so its forms lie at different places. At +1 it's a hydroxyl. At −1 it was searched as H⁻ on metal, and separately as a hydroxyl beside two electrons that metals trap within 4.2 Å of the H, and a level takes the lower of those in each method unless it says otherwise. That second search mostly began by drawing two metals together as the O between them made way. It had no learned potential, hops or settling, so how fast its form arises is unknown, and charge 0 wasn't started from it. A formation energy has the Fermi level at the conduction edge, counts O from ½O₂ and H from ½H₂ at rest, and has Kumagai and Oba's correction for a charge's images. A level (q/q′) is the Fermi level at which those charges tie. Levels are counted from the same method's conduction edge in the perfect cell, with its atoms at rest, so a negative one is in the gap and a positive one in the band. That edge is at Γ, from a 2×2×2 mesh. Electrons that spread over more than a quarter of the atoms are the band's, and give no value. Atoms' shares and charges, lengths and harmonic wavenumbers are r²SCAN's. A free energy adds the ideal gas and three modes for each atom that comes or goes, and no other change in the film's vibrations or edges. To see whether the glass itself had relaxed, each full shell's form was undone, with any missing O put back in the best of up to 25 holes. A form one hop away wasn't, and may include such a gain. It's the end of one of the lowest few hops, and others may end lower. In, Ga and Zn count as bonded to O within 2.65, 2.35 and 2.5 Å, and to H within 2.45, 2.2 and 2.25. A bond to O is broken or made if it passes that by 0.15 Å on both sides. Coordinates are in Å from the O, the vacant site, the H or the middle of two H.", "film's_making": "The film is modelled by 7 cubic, periodic and stoichiometric cells of 156 atoms, with no surface and no hydrogen of their own. A learned potential cooled each from a melt, at 30 K/ps from 1,900 to 700 K, at no pressure. Most compositions were cooled more slowly, but those like this one then tend to crystallise. 1 more of this film's cells was dropped for beginning to crystallise. r²SCAN relaxed the cells to zero pressure, though a cube keeps a shear stress of about 1 GPa, and aged them: it put a vacancy (neutral, and +2) or a proton at each O, or a hydride beside each metal atom, relaxed, undid that and relaxed again, and kept any form that was over 0.04 eV lower with no O–O or metal–metal bond. A wider search can still find lower ones. A sputtered or ALD film isn't made so, and its structure may differ.", "known_errors": "At 34 sites r²SCAN's search was repeated with twice the effort and another seed. Of their 60 forms, 49 kept their energy within 0.05 eV. Seven came out lower, by up to 0.4 eV (about 30% of r²SCAN's gap), and four higher, by up to 0.75. Forms in five compositions were relaxed again in cells eight times as large, in r²SCAN at the lower cutoff and with no new search. Some bare vacancies then gave their electrons to the band, and fell by 0.4 to 1.5 eV (30% of r²SCAN's gap or more), so the small cell can hold forms that a film wouldn't. They were all three neutral ones whose filled level lay within 0.3 eV of the conduction edge, three of 13 from there to 0.7, and seven of nine at +1 within 0.6, but none of 13 deeper forms. With electrons kept at the defect, 39 levels moved by 0.05 eV (root mean square; 4% of that gap), and 81 formation energies by 0.06, but 20 others, in which more than five atoms move over 0.5 Å, by 0.18 (15%). At the same structures, 16 r²SCAN levels differed in VASP by 0.04 eV, and 40 formation energies by 0.07 (root mean squares; 3 and 5% of the gap). From each method's conduction edge, 29 levels lay on average 0.57 eV higher in r²SCAN than in the RPA with G₀W₀'s edge, and 0.40 higher in HSE06 (19 and 14% of G₀W₀'s gap). DD-PBE0's and HISS's differed from the RPA's by 2 and 5% of it (root mean squares), though their gaps are 17% wider. Those tests were made before the hydroxyl was searched at −1. With about twice the starts its energy stayed within 0.05 eV at 17 of 24 sites, fell at six, by up to 0.3 eV (about 25% of r²SCAN's gap), and rose at one, by 0.4. A site then also starts from the whole cell's other minima, which lowered about one in eight, by a median of 0.3 eV and up to 1.2. Others may be missed by as much. In cells eight times as large, 20 forms with two electrons trapped beside one H were relaxed again too. Five of the nine whose filled level lay over r²SCAN's conduction edge or within 0.3 eV of it gave them to the band, but none of 11 deeper ones. With their electrons kept, their levels moved by 0.05 eV (root mean square; 3% of r²SCAN's gap). With the hydroxyl, 13 r²SCAN levels differed in VASP by 0.02 eV (2% of the gap), and 11 lay on average 0.57 eV over the RPA's, HSE06's 0.36 over, DD-PBE0's 0.04 under and HISS's 0.06 over (19, 12, 1 and 2% of G₀W₀'s gap). The correction for images puts its whole charge at the H, which by a model of two point charges lowers its level by about 0.02 eV.", "lab_check": "We found no measured thermodynamic level or formation energy of this defect in an amorphous film, so those and their trends with composition are unchecked. r²SCAN and HSE06 make H a shallow donor in crystalline ZnO, In₂O₃ and β-Ga₂O₃, as H or muonium is observed to be, while DD-PBE0 and HISS put its (+1/−1) level 0.3 eV under β-Ga₂O₃'s conduction edge. In dense amorphous InGaZnO₄ each method makes the lowest H⁺ stabler than the lowest H⁻ up to the conduction edge, in all eight cells, and in HSE06 no neutral atom was stable at any of 58 sites, as measured carriers and muons imply. A hydroxyl beside two trapped electrons, which was searched after that check, is stabler than the cell's lowest H⁺ at the edge in one of them in DD-PBE0 and HISS, and in none in r²SCAN or HSE06. With no bar set, H⁻'s filled level there (at the 50 or so sites where it stood out from the valence band) was on average 27% shallower in HSE06 than a measured state that grows with H but may be OH's, and 3 to 6% deeper in HISS and DD-PBE0. Five of hydrogen's harmonic wavenumbers in crystalline ZnO and In₂O₃ were 5.3% from measured ones in r²SCAN (root mean square, with the stretches' anharmonicity taken out), which just misses our bar of 5%. HSE06's gap of amorphous InGaZnO₄ is 21% under measured ones, and DD-PBE0's and HISS's are 8 to 9% over.", "cell": {"atoms": "Ga24 Zn48 O84", "side_Å": 12.45, "film's_density_g/cm³": 5.14}, "site": "cell 2, site 108, an O that was chosen at random, apart from its cell's others", "cell's_gap_eV": {"r²SCAN": 1.56, "HSE06": 2.76, "DD-PBE0": 3.97, "HISS": 3.69, "HSE06, relaxed": 2.79}, "calculated_static_permittivity_in_the_correction": 10.6, "charges": [{"charge": "+1", "starting_structures": "56, of which 19 went to another place or bonding", "hydrogen_is": "a hydroxyl", "hydrogen": [{"nearest_O_Å": 0.968, "next_O_Å": 2.3, "between_those_O_Å": 3.14, "nearest_O's_metals": "Zn at 1.91 Å (4 O), Zn at 2.00 Å (4 O)", "Bader_charge_e": 0.58}], "from_the_chosen_site_Å": 3.49, "film's_change": {"furthest_move": "O by 1.02 Å", "move_over_0.5_Å": "1 O, 1 Ga and 1 Zn", "bonds_broken": "1 Ga–O and 1 Zn–O", "bonds_made": "1 Ga–O and 2 Zn–O"}, "atoms_within_3.5_Å_xyz": "H 0.00 0.00 0.00; O 0.26 0.57 -0.74; O 0.26 -0.45 2.24; Zn 1.29 1.98 0.05; Zn 1.17 -0.62 -2.06; O -0.39 -1.74 -2.24; Ga -1.57 -0.62 2.38; O 2.62 0.76 1.20; O 1.87 -2.21 0.68; O -2.25 0.99 1.75; Ga -1.90 -0.72 -2.42; O 0.68 2.63 1.82; O -2.20 -2.02 1.36; Zn 1.38 1.02 2.84; Zn -3.17 1.02 -0.01; O -3.11 -0.61 -1.10; Ga 1.23 -2.00 2.42; Ga 3.21 -0.92 0.56; O 3.10 -0.64 -1.34", "H's_wavenumbers_cm⁻¹": [3708, 897, 634], "formation_energy_eV": {"r²SCAN": -0.74, "HSE06": -0.52, "DD-PBE0": -0.01, "HISS": -0.12, "HSE06, relaxed": -0.51}, "of_which_the_images'_correction_in_r²SCAN_eV": 0.13, "a_lower_form_one_hop_away": {"hop": "the proton moves to another O", "barrier_in_r²SCAN_eV": 1.02, "formation_energy_eV": {"r²SCAN": -0.82, "HSE06": -0.61, "DD-PBE0": -0.13, "HISS": -0.34, "HSE06, relaxed": -0.6}}}, {"charge": "0", "searched_without": "any start from the hydroxyl beside trapped electrons, which with one electron may be a form too, and the lowest", "starting_structures": "2, of which 2 gave electrons to the conduction band", "no_form": "r²SCAN found none here, and the hybrids weren't tried."}, {"charge": "−1", "searched_as": "H⁻ on metal", "starting_structures": "45, of which 10 went to another place or bonding and 3 gave electrons to the conduction band", "hydrogen_is": "H on metal", "hydrogen": [{"nearest_O_Å": 2.409, "its_metals": "Zn at 1.60 Å (3 O), Zn at 1.64 Å (2 O)", "Bader_charge_e": -0.38}], "from_the_chosen_site_Å": 4.69, "film's_change": {"furthest_move": "Zn by 1.27 Å", "move_over_0.5_Å": "3 Zn and 4 O", "bonds_broken": "4 Zn–O", "bonds_made": "2 Ga–O and 2 Zn–O"}, "atoms_within_3.5_Å_xyz": "H 0.00 0.00 0.00; Zn 0.99 -1.13 0.54; Zn -1.32 0.00 0.96; O 0.86 0.13 -2.25; Zn 0.92 1.89 -1.49; Zn -0.94 -0.49 -2.58; O -0.90 0.33 2.75; O -0.68 2.74 -0.74; O -2.93 0.37 0.12; O 2.50 -1.52 -0.60; O 0.37 -3.04 0.25; O -1.87 -1.87 -1.60; O 1.18 2.44 1.57; O 1.40 -1.65 2.33", "H's_wavenumbers_cm⁻¹": [1648, 1325, 406], "highest_filled_Kohn–Sham_level_with_over_8%_on_H,_where_near_or_over_the_valence_edge_eV": {"DD-PBE0": -3.77, "HISS": -3.47, "HSE06, relaxed": -2.57}, "formation_energy_eV": {"r²SCAN": 0.71, "HSE06": 0.52, "DD-PBE0": 0.02, "HISS": 0.18, "HSE06, relaxed": 0.51}, "of_which_the_images'_correction_in_r²SCAN_eV": 0.1}, {"charge": "−1", "searched_as": "a hydroxyl beside two trapped electrons", "starting_structures": "87, of which 18 went to another place or bonding, 11 gave electrons to the conduction band and 5 trapped their charge elsewhere in the film", "hydrogen_is": "a hydroxyl", "hydrogen": [{"nearest_O_Å": 0.967, "next_O_Å": 2.49, "between_those_O_Å": 3.33, "nearest_O's_metals": "Zn at 1.89 Å (4 O), Zn at 2.13 Å (6 O)", "Bader_charge_e": 0.52}], "trapped_electrons": {"of_the_highest_filled_level": "Ga with 3 O has 20% (and gains 0.75 e), Zn with 3 O has 18% (and gains 0.38 e)", "closest_of_those_metals": "Ga–Zn at 2.46 Å, against 3.02 in the perfect film"}, "from_the_chosen_site_Å": 2.94, "film's_change": {"furthest_move": "O by 1.65 Å", "move_over_0.5_Å": "4 O, 3 Zn and 1 Ga", "bonds_broken": "2 Ga–O and 4 Zn–O", "bonds_made": "1 Ga–O and 5 Zn–O"}, "atoms_within_3.5_Å_xyz": "H 0.00 0.00 0.00; O -0.60 -0.72 0.25; Ga 0.97 2.04 -0.33; Zn -1.22 1.81 0.77; Zn -0.07 -2.39 -0.45; O 1.51 0.85 -1.79; Zn -0.63 -1.04 2.35; Zn -0.34 0.51 -2.58; O 1.43 -0.30 2.74; O -2.11 1.08 -2.10; Zn 2.79 -0.55 -1.41; O -1.45 0.92 2.71; O 2.52 1.98 0.73; O 0.16 -2.98 1.54; Zn 1.92 -2.09 1.82; O 2.91 -1.69 0.24; O -3.18 1.20 0.66; O -0.36 -1.33 -3.19", "H's_wavenumbers_cm⁻¹": [3617, 758, 544], "trapped_electrons'_Kohn–Sham_level_eV": {"r²SCAN": -0.69, "HSE06": -1.41, "DD-PBE0": -2.48, "HISS": -1.99, "HSE06, relaxed": -1.43}, "formation_energy_eV": {"r²SCAN": 0.7, "HSE06": 0.47, "DD-PBE0": 0.06, "HISS": 0.39, "HSE06, relaxed": 0.45}, "of_which_the_images'_correction_in_r²SCAN_eV": 0.12, "relaxed_at_+1,_in_r²SCAN_at_the_lower_cutoff": {"over_the_form_given_at_+1_eV": 1.57, "film's_furthest_atom_from_its_first_place_Å": 1.25}}], "level_(+1/−1)_from_the_conduction_edge_eV": {"r²SCAN": 0.72, "HSE06": 0.5, "DD-PBE0": 0.02, "HISS": 0.15, "HSE06, relaxed": 0.48}, "that_level_with_each_form_at_−1_eV": {"searched as H⁻ on metal": {"r²SCAN": 0.73, "HSE06": 0.52, "DD-PBE0": 0.02, "HISS": 0.15, "HSE06, relaxed": 0.51}, "searched as a hydroxyl beside two trapped electrons": {"r²SCAN": 0.72, "HSE06": 0.5, "DD-PBE0": 0.04, "HISS": 0.25, "HSE06, relaxed": 0.48}}, "that_level_with_the_lower_forms_one_hop_away_eV": {"r²SCAN": 0.76, "HSE06": 0.54, "DD-PBE0": 0.08, "HISS": 0.26, "HSE06, relaxed": 0.52}, "stable_charge_at_the_conduction_edge,_before_any_hop": {"r²SCAN": "+1", "HSE06": "+1", "DD-PBE0": "+1", "HISS": "+1", "HSE06, relaxed": "+1"}, "those_methods_agree_on_it": true, "repeats": [{"method": "Exact exchange with RPA correlation in our DFT code, on r²SCAN's orbitals, with a screening cutoff of 200 eV and at the same k-point and structures. The program warns of so coarse a mesh, but in one InGaZnO₄ cell a 2×2×2 one moved a level and two barriers by under 0.01 eV (about 1% of a barrier). The gap and the edge are G₀W₀'s, on r²SCAN, with a 2×2×2 mesh and a screening cutoff of 100 eV, and the images' correction is r²SCAN's.", "cell's_gap_eV": 3.34, "level_(+1/−1)_with_the_first_form_at_−1,_from_the_conduction_edge_eV": 0.11}], "notes": ["At charge +1, it settled further once its search was pooled with another in this cell.", "At charge +1, the film doesn't go back once the defect is undone, but in r²SCAN stays 0.07 eV over where it began.", "In the first form at −1, it settled outside the places or the bonding that were searched, and the values are for where it went.", "In the first form at −1, the film doesn't go back once the defect is undone, but in r²SCAN stays 0.16 eV over where it began.", "In the second form at −1, the film doesn't go back once the defect is undone, but in r²SCAN stays 0.06 eV over where it began."], "note_on_the_runs": "A run of rough relaxations has up to four, with the time of all and the steps of the longest.", "run_times": ["rough r²SCAN relaxations of a search, in our DFT code, 60 runs (156 to 157 atoms): 60 to 2,462 s each on 4 vCPUs (AMD EPYC, Intel Xeon).", "relaxations with a learned potential, and not DFT, 2 runs (157 atoms): 4 to 5 s each on one shared H100.", "r²SCAN relaxation and single point, in our DFT code, 7 runs (156 to 157 atoms): 125 to 494 s each on 8 vCPUs (AMD EPYC, Intel Xeon).", "single points in HSE06, DD-PBE0, HISS, with the search for lower states, in our DFT code, 3 runs (157 atoms): 36 to 40 s each on one H100.", "HSE06 relaxation and single point, in our DFT code, 3 runs (157 atoms): 21 to 27 s each on one H100.", "r²SCAN force constants by finite differences, in our DFT code, 3 runs (157 atoms): 162 to 796 s each on 8 vCPUs (AMD EPYC, Intel Xeon).", "the molecule H₂ in each method, in our DFT code (2 atoms): 42 s on one H200.", "single point with r²SCAN, then GW, in our DFT code (156 atoms): 33 s on one H100.", "single point with r²SCAN, then the RPA, in our DFT code, 2 runs (157 atoms): 73 to 81 s each on one H100.", "single points in HSE06, DD-PBE0, HISS, with the search for lower states, in our DFT code (156 atoms): 1,598 s on 16 vCPUs (Intel Xeon).", "HSE06 relaxation and single point, in our DFT code (156 atoms): 1,850 s on 16 vCPUs (Intel Xeon).", "single points in r²SCAN, HSE06, DD-PBE0, HISS, with the search for lower states, in our DFT code (156 atoms): 100 s on one H100.", "single points in HSE06, with the search for lower states, in our DFT code (156 atoms): 37 s on one H100."]}